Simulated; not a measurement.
{"film": "amorphous In–Zn oxide (In:Zn = 1:2)", "defect": "one added H", "method": "Plane-wave PAW DFT in VASP 6.6.1, with the potentials In_d, Ga_d_GW, Zn, O and H, at 450 eV, in a periodic amorphous cell of about 72 metal atoms, made self-consistent at the one k-point (¼, ¼, ¼). Each run begins with a rough one in PBEsol, which in a charged cell gives a BRMIX warning, as it starts from neutral atoms. Every run is a single point at a structure that r²SCAN relaxed in our DFT code, in a cell that a learned potential had quenched. A defect's structure is a minimum from a search about one site. It needn't be the lowest there, nor its charge the stable one. The cell has one defect for about 100 O, and a uniform background cancels any charge. Its O are matched to the perfect film's by the least movement, which also names any vacant site, and a distance from the defect is from the nearest of that site and its H. r²SCAN and LAK are meta-GGAs, and HSE06 is a screened hybrid. A quadrupole coupling, as NMR sees it, is C_Q = eQV_zz/h, where V_zz is the largest principal value in size of the electric field gradient at the nucleus, with the atoms at rest and no spin. η is that tensor's asymmetry, from 0 to 1, and near 1 the sign of C_Q means little. Q is 2.85783 for ²H, −25.58 for ¹⁷O, 772 for ¹¹⁵In, 107 for ⁷¹Ga and 122 for ⁶⁷Zn, in mb (Pyykkö, Mol. Phys. 116, 1328, 2018), the last good to 8%. The cores are frozen, so their polarisation is left out. The atoms described are any H, any hydroxyl's O, the nearest metal to any H on metal and, where electrons are trapped, the nearby metal or pair of metals whose spheres gain most s electrons in r²SCAN. Beside an H, those must also match the metals that hold the electrons in our DFT code. If that leaves no O or no metal, the most changed one is added, which is that within 4 Å whose 1s level the defect moves most, up or down. In, Ga and Zn count as bonded to O within 2.65, 2.35 and 2.5 Å, and to H within 2.45, 2.2 and 2.25, and H to O within 1.3.", "film's_making": "The film is modelled by 7 cubic, periodic and stoichiometric cells of 156 atoms, with no surface and no hydrogen of their own. A learned potential cooled each from a melt, at 10 K/ps from 1,900 to 700 K, at no pressure. 1 more of this film's cells was dropped for beginning to crystallise. r²SCAN relaxed the cells to zero pressure, though a cube keeps a shear stress of about 1 GPa, and aged them: it put a vacancy (neutral, and +2) or a proton at each O, or a hydride beside each metal atom, relaxed, undid that and relaxed again, and kept any form that was over 0.04 eV lower with no O–O or metal–metal bond. A wider search can still find lower ones. A sputtered or ALD film isn't made so, and its structure may differ.", "known_errors": "Against PySCF's r²SCAN with all electrons in 11 small molecules, the gradients at In, Ga and Zn were on average 10 to 12% too small with the usual potentials, and 2 to 4% with semicore ones, which free the next s and p shells. With either they were about 4% too small at O, and 3% too large at H. In four cells of amorphous InGaZnO₄, semicore potentials raised In's by 10%, Ga's by 9% and Zn's by 4%. No value here is corrected for that. In five defects' cells with the usual potentials, a cutoff of 600 eV or four k-points moved an element's in r²SCAN by under 1% on average. No larger cell was tried, and no second code has repeated a film.", "lab_check": "Against seven measured couplings of Zn, Ga and O in crystalline oxides and hydroxides, r²SCAN's median miss was 20%, which misses our bar of 15%, LAK's 20% and HSE06's 18%. r²SCAN's were 20 to 26% too small at three Ga, 43% at the one Zn, and up to 17% too large at three O. With semicore potentials, which we tried afterwards, its median miss was 18%. We found none at In or H, or in a film.", "series": "Quadrupole couplings: added H atoms in amorphous In–Zn oxide (In:Zn = 1:2)", "cell": {"name": "cell 1, site 154", "atoms_with_no_defect": "In24 Zn48 O84", "side_Å": 12.46, "film's_density_g/cm³": 6.17}, "charge": "−1", "hydrogen_is": "H on metal", "atoms_within_4_Å_of_the_defect_or_described_below,_by_their_numbers_in_this_cell,_xyz_in_Å": "H 156: 0.00 0.00 0.00; Zn 45: -1.59 -0.40 -0.58; Zn 65: 0.14 0.10 1.74; Zn 38: 0.79 -1.45 -0.64; O 92: -1.02 1.18 -1.81; O 154: 1.78 0.12 -1.62; O 126: 0.52 -1.98 1.43; O 129: -0.49 2.03 1.43; O 100: -2.02 -0.72 1.39; O 113: -0.87 -2.17 -1.39; Zn 24: -0.56 2.65 -0.48; O 95: 2.37 0.25 1.52; In 4: 2.95 1.29 -0.27; O 84: 1.59 2.90 -0.05; In 14: 0.69 1.14 -3.05; O 114: 2.61 -2.18 -0.58; In 16: -1.38 -2.79 1.71; In 15: 2.62 -2.00 1.53; O 104: -3.34 -0.30 -1.44; O 137: 0.06 0.26 3.77; Zn 42: -2.33 2.27 1.95", "about_this_form": ["In r²SCAN this form's highest filled level lies over the conduction edge or within 0.3 eV of it, so in a larger cell the band may take its electrons.", "This form came from a search for H on metal, which usually isn't the lowest at this charge: in r²SCAN a hydroxyl beside a metal–metal bond is often lower."], "nuclei": [{"nucleus": "²H of atom 156", "is": "an H on metal", "neighbours_(and_how_many_O_each_metal_has)": "Zn at 1.73 Å (4 O), Zn at 1.75 Å (5 O), Zn at 1.77 Å (4 O); nearest O at 2.39 and 2.41 Å", "C_Q_MHz": {"r²SCAN": -0.031, "LAK": -0.032, "HSE06": -0.033}, "η": {"r²SCAN": 0.65, "LAK": 0.65, "HSE06": 0.67}}, {"nucleus": "¹⁷O of atom 126", "is": "the most changed O within 4 Å", "neighbours_(and_how_many_O_each_metal_has)": "In at 2.09 Å (5 O), In at 2.10 Å (6 O), Zn at 2.15 Å (5 O), Zn at 2.15 Å (4 O)", "from_the_defect_Å": 2.5, "in_the_perfect_film": "Zn at 2.02 Å (5 O), Zn at 2.05 Å (4 O), In at 2.14 Å (5 O), In at 2.14 Å (6 O)", "moved_from_there_Å": 0.28, "in_the_perfect_film_in_r²SCAN": {"C_Q_MHz": -1.82, "η": 0.78}, "C_Q_MHz": {"r²SCAN": -3.68, "LAK": -3.39, "HSE06": -4.08}, "η": {"r²SCAN": 0.23, "LAK": 0.25, "HSE06": 0.23}}, {"nucleus": "⁶⁷Zn of atom 45", "is": "the nearest metal to an H on metal", "neighbours": "O at 1.96, 2.04, 2.08 and 2.09 Å; H at 1.73 Å; nearest metal Zn at 2.60 Å", "from_the_defect_Å": 1.73, "in_the_perfect_film": "O at 1.95, 1.96, 1.97 and 2.00 Å; nearest metal Zn at 2.81 Å", "moved_from_there_Å": 0.15, "in_the_perfect_film_in_r²SCAN": {"C_Q_MHz": -13.4, "η": 0.42}, "C_Q_MHz": {"r²SCAN": 18.4, "LAK": 19.1, "HSE06": 19.4}, "η": {"r²SCAN": 0.82, "LAK": 0.84, "HSE06": 0.88}}], "other_atoms_within_4_Å": {"columns": "the atom (and its neighbours), its distance from the defect in Å, C_Q in MHz in the perfect film in r²SCAN, the same here in r²SCAN, LAK and HSE06, and η here in r²SCAN", "rows": ["Zn 65 (5 O and 1 H, was 5 O) 1.75 -19.7 18.0 19.0 19.3 0.14", "Zn 38 (4 O and 1 H, was 4 O) 1.77 -27.8 -18.7 -18.9 -19.1 0.56", "O 92 (In2Zn2) 2.39 2.02 2.11 2.04 2.26 0.40", "O 154 (In2Zn2) 2.41 1.74 2.47 2.39 2.70 0.63", "O 129 (InZn3) 2.53 2.10 2.52 2.51 2.65 0.61", "O 100 (InZn3) 2.55 -1.92 1.34 1.22 1.42 0.49", "O 113 (Zn4) 2.72 -1.78 1.95 1.84 2.02 0.83", "Zn 24 (5 O) 2.75 -15.5 -14.6 -15.1 -15.1 0.40", "O 95 (In2Zn2) 2.82 1.32 1.77 1.64 1.94 0.34", "In 4 (6 O) 3.23 -78 -88 -88 -94 0.28", "O 84 (In3Zn) 3.31 2.15 2.24 2.03 2.45 0.86", "In 14 (5 O) 3.33 200 199 197 208 0.16", "O 114 (InZn3) 3.45 -2.11 -2.04 -1.93 -2.18 0.59", "In 16 (5 O) 3.56 116 133 132 142 0.56", "In 15 (6 O) 3.63 313 304 302 319 0.33", "O 104 (InZn3) 3.65 -3.36 -3.08 -2.98 -3.20 0.32", "O 137 (Zn4) 3.78 -1.09 -1.05 -1.05 -1.09 0.12", "Zn 42 (4 O) 3.79 19.3 19.4 19.8 19.8 0.93"]}, "run_times": ["r²SCAN ground state, with core levels and field gradients, in VASP, 2 runs (156 to 157 atoms): 440 to 585 s each on 16 vCPUs (AMD EPYC, Intel Xeon).", "LAK ground state, with core levels and field gradients, in VASP (157 atoms): 865 s on 16 vCPUs (AMD EPYC).", "HSE06 ground state, with core levels and field gradients, in VASP (157 atoms): 2,355 s on 16 vCPUs (AMD EPYC)."]}